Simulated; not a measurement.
{"material": "amorphous Zr₈₄Y₁₆ oxide", "nominal_atomic_percent": {"O": 65.75, "Y": 5.48, "Zr": 28.77}, "how_its_cells_were_made": "The learned potential PET-MAD-S 1.6 cooled 6 melts of about 101 atoms (starting temperature 3600 to 4200 K) at 80 to 830 K/ps, with its pressure corrected to DFT's, to 45% of their starting temperature, and then to 300 K in a few ps. VASP, in r²SCAN+rVV10 without spin, then relaxed each glass's atoms and volume at 0 K. Springs kept the hot anions from pairing. So fast a quench leaves more disorder than a real glass has, and the composition may really crystallise or unmix.", "cells": 6, "density": {"method": "The volume that VASP's r²SCAN+rVV10 gave after the learned potential's quench.", "known_error": "It was 4% from the measured density (root mean square) in 45 oxide glasses and dense films.", "g_per_cm3": 5.5}, "thermal_conductivity": {"method": "Calculated by the harmonic theory of Allen and Feldman, in r²SCAN+rVV10 without spin, by our plane-wave PAW DFT code. That relaxed each cell's atoms again at its volume, to 0.003 eV/Å, and found its force constants by perturbation theory, at 500 eV and Γ. They were interpolated to 4×4×4 wavevectors, with the long-ranged forces of the Born charges. A mode's diffusivity sums its couplings to the others by the heat flux, and we gave that sum's delta function a Gaussian's standard deviation of 1.1 to 1.2 meV, which is four spacings of the lower half of the modes. The modes have Bose–Einstein statistics, and the structure is frozen at every temperature. Anharmonicity, the long free paths of sound waves, any electrons' heat and a film's interfaces are left out.", "known_error": "It usually reads low, and it failed its check on films. For about 55 bulk oxide glasses at room temperature, it gave a median 0.8 of the measured value, and 0.65 to 1.1 for eight in ten. About a quarter of those were measured as diffusivities, which we multiplied by our own heat capacities. For 19 oxide and nitride films the median was 0.8 too, but that range was 0.5 to 1.6, and it predicted the changes between one laboratory's films no better than assuming none. In–Zn and In–Ga–Zn oxides read 0.45 to 0.75, and no oxide of Hf or Zr could be checked. Other temperatures are nearly unchecked, and the cold values can be much lower still, as Si₃N₄'s was at 100 K.", "numerical_tests": "In tests on three to fourteen oxide cells each, other k-points, a higher cutoff or HSE06 moved the value at 300 K by under 2%. Twice the atoms moved Al₂O₃'s by 2%, and SiO₂'s by −1 ± 8%. VASP's force constants, with our own sum, agreed within 3% in two cells.", "cautions": ["Some of these results are doubtful; see the notes after them."], "at_300_k_w_per_m_k": 1.04, "its_standard_error_over_the_cells": 0.02, "by_cell_at_300_k_w_per_m_k": {"1": 0.955, "2": 1.04, "3": 1.09, "4": 0.995, "5": 1.05, "6": 1.1}, "thermal_diffusivity_at_300_k_mm2_per_s": 0.412, "by_temperature_w_per_m_k": {"100 K": 0.501, "150 K": 0.715, "200 K": 0.864, "250 K": 0.967, "300 K": 1.04, "400 K": 1.12, "500 K": 1.17, "600 K": 1.2}, "notes_on_the_results": {"cautions": ["In cell 1, some interpolated modes away from Γ are imaginary, and are left out."]}}, "minimum_thermal_conductivity": {"method": "Cahill and Pohl's formula, for comparison, with the speeds of sound from Voigt's averages of VASP's r²SCAN+rVV10 elastic constants. For those a learned potential proposed how the ions follow a strain.", "known_error": "For about 75 oxides and nitrides, the value at 300 K was a median 1.0 times the measured one, and 0.7 to 1.6 for eight in ten. Such cells' Young's moduli average about a fifth under the measured ones, so the speeds are probably a tenth low.", "longitudinal_and_transverse_speeds_km_per_s": [5.92, 3.11], "at_300_k_w_per_m_k": 1.1, "at_high_temperature_w_per_m_k": 1.2}, "thermodynamics": {"method": "Our harmonic sums over the same r²SCAN+rVV10 modes of our DFT code, at constant volume.", "known_error": "They weren't checked against measurements. They leave out anharmonicity, expansion, the glass transition and the configurational entropy.", "heat_capacity_j_per_g_k": {"100 K": 0.176, "150 K": 0.279, "200 K": 0.359, "250 K": 0.417, "300 K": 0.458, "400 K": 0.51, "500 K": 0.538, "600 K": 0.555}, "vibrational_entropy_at_300_k_j_per_k_and_mole_of_atoms": 19.0, "zero_point_energy_mev_per_atom": 67.0}, "vibrations": {"method": "Our sums over the same harmonic r²SCAN+rVV10 modes and Allen–Feldman diffusivities of our DFT code, with the cells pooled. A participation ratio is 1 where all atoms share a mode's energy equally.", "known_error": "They weren't checked against measurements. In four cells of various glasses, VASP's wavenumbers agreed within about 5 cm⁻¹ (root mean square). So small a cell describes the lowest band poorly, and overstates a localised mode's participation ratio.", "columns": ["per cent of the modes", "their mean diffusivity in mm²/s", "per cent of the conductivity at 300 K", "their mean participation ratio at Γ", "per cent of the infrared intensity at Γ, by the Born charges of every cell"], "by_wavenumber_per_cm": {"0 to 50": [1.1, 1.253, 4.5, 0.17, 0.2], "50 to 100": [5.0, 0.677, 10.7, 0.28, 0.7], "100 to 150": [8.7, 0.541, 14.5, 0.3, 1.7], "150 to 200": [9.3, 0.495, 13.8, 0.36, 3.8], "200 to 250": [9.2, 0.439, 11.6, 0.42, 7.9], "250 to 300": [9.4, 0.373, 9.7, 0.45, 12.7], "300 to 350": [8.6, 0.34, 7.7, 0.45, 16.3], "350 to 400": [8.2, 0.331, 6.6, 0.42, 17.8], "400 to 450": [8.0, 0.324, 5.9, 0.39, 13.5], "450 to 500": [7.7, 0.312, 5.0, 0.37, 9.7], "500 to 550": [7.3, 0.282, 3.9, 0.33, 5.8], "550 to 600": [5.3, 0.257, 2.4, 0.31, 4.6], "600 to 650": [3.0, 0.197, 0.9, 0.29, 1.3], "650 to 700": [3.7, 0.267, 1.4, 0.28, 1.5], "700 to 750": [3.4, 0.241, 1.0, 0.21, 1.5], "750 to 800": [1.9, 0.136, 0.3, 0.1, 0.8], "800 to 850": [0.2, 0.088, 0.0, 0.04, 0.1]}}, "dielectric_response": {"method": "Perturbation theory in r²SCAN+rVV10 by our DFT code, on a shifted 2×2×2 mesh, with the ions' part from the harmonic modes at Γ. One soft mode can dominate that part in a cell, so these are medians over every cell.", "known_error": "These weren't themselves checked against measurements. In 356 oxide cells both constants were a median 2% above those of a method in VASP, whose static constant erred by about 25% against measured oxides. That one was 1.6 to 1.8 times too high for five of nine films with much La or Zr, and only 0.4 to 0.6 of the four highest measured constants, those of Nb₂O₅, SrTa₂O₆, LaLuO₃ and a bismuth borate.", "electronic_dielectric_constant": 4.64, "static_dielectric_constant": 24.2, "mean_born_charges_e": {"O": -2.56, "Y": 3.98, "Zr": 5.1}}, "notes_on_the_results": {"remarks": ["2 of the 6 melts showed Bragg peaks at first, and ended amorphous only when cooled again, faster."]}, "run_times": ["r²SCAN+rVV10 relaxation, perturbation theory with a field and Allen–Feldman sums in our DFT code, 6 runs (97 to 102 atoms): 462 to 602 s each on 16 vCPUs (AMD EPYC)."]}